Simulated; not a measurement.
{"formula": "LiHo3Ge2O8F2", "space_group": "C2/c", "property": "doping limits", "method": {"name": "r²SCAN supercells of the charged native defects, at one k-point, corrected for their size, and set against HSE06's band edges", "program": "VASP 6.6.1, with our DFT code for the band edges and the permittivity, and pydefect 0.10.1 for the correction", "known_error": "Where two crystals' limits differed by 0.75 eV or more, the one with the lower value had reached the higher measured carrier density in 26 of 26 p-type pairs, mostly against three oxides, and 36 of 47 n-type ones, and in wide gaps the limits can be too hopeful by 0.7 eV or more."}, "notes": ["A limit is the Fermi level at which the first of these native defects costs nothing, and says nothing of whether a dopant dissolves or is shallow. The growth may be as rich in F as the element is at 0 K, and isn't limited by the hot gas.", "The remaining notes are on the crystal's structure and ground state.", "Ho is calculated as trivalent, with its 4f electrons held in the core, so their moment and levels are left out. Its PAW file is pslibrary's, regenerated with an added f projector that was set by agreement with VASP.", "The gap in r²SCAN is usually too narrow, but the 4f levels that are left out, above all Pr's and Tb's, can really lie inside a wide gap, and make the real one narrower still."], "caution": "Some of these results are doubtful; see the notes after them.", "values": {"host_band_gap_eV": 6.18, "p_type_limit_above_valence_band_eV": 2.68, "n_type_limit_below_conduction_band_eV": 1.79, "growth_for_these_limits": "the best for each doping", "are_only_lower_bounds": true}, "structure": {"cell": {"a": 17.533, "b": 5.04, "c": 11.574, "beta": 130.71}, "sites": [["Li", "4c", 0.25, 0.25, 0], ["Ho", "4e", 0, 0.7104, 0.25], ["Ho", "8f", 0.1212, 0.2939, 0.1496], ["Ge", "8f", 0.1455, 0.2645, 0.4901], ["O", "8f", 0.0329, 0.4229, 0.4283], ["O", "8f", 0.1321, 0.0796, 0.9756], ["O", "8f", 0.1556, 0.4313, 0.3665], ["O", "8f", 0.2285, 0.4055, 0.6712], ["F", "8f", 0.0701, 0.0929, 0.6676]], "relaxed_in": "r²SCAN", "starting_structure": "a measured one from the Crystallography Open Database"}, "ground_state": {"method": "r²SCAN", "program": "our DFT code", "energy_above_hull_meV_per_atom": 7, "magnetic_order_without_4f_moments": "none"}, "notes_on_the_results": {"notes": ["The limits are from vacancies of Li, Ho, Ge, O and F; the vacancy of a whole GeO₄ ion; interstitial Li, Ho, Ge, O and F; the antisites F on O, F on Li, F on Ho, F on Ge, O on Li, O on Ho, O on Ge, Li on F, Li on O, Ho on F, Ho on O, Ho on Li, Ge on F, Ge on O, Ge on Li, Ge on Ho, O on F, Li on Ho, Li on Ge and Ho on Ge. Of the sites of O, only three were calculated. Net charges are in brackets, with any spin. With its electrons paired, each is taken at its usual charges, or, if it has none, at growing charges of both signs, up to one that is too great for it, and beyond 4 only as far as its ions' full charges lead. Unpaired electrons are tried where one of those states has a level for them. A listed state needn't be the defect's stable one anywhere in the gap, and at a high charge may include carriers that the host traps beside it. No molecular ion was calculated as an interstitial. The supercell has 96 atoms, and its images lie 11.6 Å apart. There, at one mean-value k-point, away from Γ, VASP relaxed 277 defect structures with PBEsol, and then, with r²SCAN, each defect's best at each charge that it held. A relaxation stops, often at its first step in the second functional, once it is predicted to gain under 4 meV more in the first or 8 meV in the second, and that gain is counted. One that runs out of steps may have up to 50 meV left. The size correction (after Kumagai and Oba) uses a static permittivity of 11.4 to 16.5 by axis.", "Aligned by the mean electrostatic potential, HSE06's valence-band top lies 0.78 eV below r²SCAN's, and its conduction-band bottom 0.32 eV above r²SCAN's, whose gap is 5.08 eV with the supercell's settings. The 4f electrons of Ho are held in the core, so any band edge, level or trapping that they would bring is left out. The chemical potentials are bounded by the crystal's competing phases, calculated in our DFT code with r²SCAN at 0 K, and by O₂ at 1000 K and 1 bar, with free energies from CODATA and the NIST-JANAF tables. Any lower form of its own formula is ignored. These energies put the crystal 7 meV per atom above its competing phases of other formulas, which is within the functional's error, so it is taken as level with them, which narrows the chemical potentials' range or fixes them.", "p-type limit: 2.68 eV, counted from the valence-band top into the gap. With the Fermi level there, interstitial Li (+) costs nothing. This is with chemical potentials, counted from the elements at 0 K, of −3.05 eV for Li, −8.43 eV for Ho, −3.61 eV for Ge, −1.10 eV for O and −3.30 eV for F, in equilibrium with O₂ gas at 1000 K and 1 bar, solid LiF from the Materials Project, solid HoOF from the Materials Project, solid Ho₂Ge₂O₇ from the Materials Project and solid Ho₃O₂F₅ (structure by analogy). The limit depends on how stable solid Ho₃O₂F₅ really is, for which only a predicted structure was used.", "In that growth, with the Fermi level at the valence-band top, the formation energies, in the order in which the donors would pin it, are −2.68 eV for interstitial Li (+), −4.03 eV for Ho on Li (2+), −5.45 eV for interstitial Ho (3+), −5.44 eV for Li on O (3+), −3.55 eV for Li on F (2+), −1.57 eV for F on O (+), −7.54 eV for Ho on O (5+), −2.85 eV for the O vacancy (2+), −5.52 eV for interstitial Ge (4+), −4.13 eV for Ge on Li (3+), −1.38 eV for the F vacancy (+), −5.19 eV for Ho on F (4+), −5.92 eV for Ge on F (5+), −4.34 eV for the GeO₄ vacancy (4+), −4.16 eV for Ho on O (4+, spin 1/2), −3.10 eV for interstitial Ge (3+, spin 1/2), −6.01 eV for Ge on O (6+), −3.98 eV for Ge on F (4+, spin 1/2), −1.96 eV for Li on O (2+, spin 1/2), −4.64 eV for Ge on O (5+, spin 1/2), −2.59 eV for Ge on F (3+), −3.35 eV for Ge on O (4+), −2.25 eV for Ho on O (3+), −1.98 eV for Ho on F (3+, spin 1/2), −0.99 eV for Ge on Li (2+, spin 1/2), −0.84 eV for interstitial Ge (2+), −0.83 eV for Ge on O (3+, spin 1/2), −0.56 eV for the GeO₄ vacancy (3+, spin 1/2), −0.33 eV for interstitial F (2+, spin 1/2), 0.24 eV for Ge on Ho (+), 0.36 eV for the O vacancy (+, spin 1/2), 0.36 eV for Li on O (+), 1.24 eV for Ge on F (2+, spin 1/2), 1.60 eV for Ge on O (2+), 0.91 eV for Li on F (+, spin 1/2), 0.97 eV for interstitial F (+), 2.15 eV for Ho on O (2+, spin 1/2), 2.51 eV for Ho on F (2+), 1.39 eV for Ge on Li (+), 5.02 eV for O on Ho (2+, spin 1/2), 2.99 eV for O on Li (+), 6.82 eV for F on Ge (2+, spin 3/2), 3.94 eV for interstitial Ge (+, spin 1/2), 9.70 eV for F on Ho (2+), 5.53 eV for O on Ge (+, spin 1/2), 5.55 eV for Ge on F (+), 6.08 eV for Ge on O (+, spin 1/2), 6.19 eV for O on Ho (+), 6.40 eV for Ho on O (+), 7.43 eV for F on Ge (+, spin 1) and 8.21 eV for F on Ho (+, spin 1/2). Where a defect costs more at a greater charge, by these energies it never takes that charge with the Fermi level in the gap. For a lower form of Ho on O (+) and a lower form of Ge on O (6+) there is only a rough estimate from PBEsol, by which each would pin the Fermi level later. Interstitial Li (+) has 4 O at 1.99 to 2.13 Å and 1 F at 2.00 Å, and one Li atom has moved 1.4 Å away from it.", "n-type limit: 1.79 eV, counted from the conduction-band bottom into the gap. With the Fermi level there, Li on Ho (2−) costs nothing. This is with chemical potentials, counted from the elements at 0 K, of −1.91 eV for Li, −5.39 eV for Ho, 0.00 eV for Ge, −3.00 eV for O and −4.44 eV for F, in equilibrium with elemental Ge, solid LiF from the Materials Project, solid HoOF from the Materials Project, solid Ho₂Ge₂O₇ from the Materials Project and solid LiHoGeO₄ (structure by analogy). The limit depends on how stable solid LiHoGeO₄ really is, for which only a predicted structure was used.", "In that growth, with the Fermi level at the conduction-band bottom, the formation energies, in the order in which the acceptors would pin it, are −3.57 eV for Li on Ho (2−), −1.69 eV for O on F (−), −1.39 eV for the Li vacancy (−), −4.15 eV for the Ho vacancy (3−), −2.73 eV for interstitial O (2−), −3.89 eV for Li on Ge (3−), −4.70 eV for F on Ho (4−), −5.59 eV for O on Ho (5−), −1.10 eV for interstitial F (−), −3.73 eV for F on Li (4−), −1.73 eV for F on Li (2−), −3.29 eV for the Ge vacancy (4−), −2.58 eV for O on Ho (4−, spin 1/2), −3.11 eV for F on Ge (5−), −3.20 eV for O on Ge (6−), −0.47 eV for Ho on Ge (−), −0.88 eV for Li on F (4−), −0.54 eV for F on Ho (3−, spin 1/2), −0.36 eV for Li on Ge (2−, spin 1/2), −0.88 eV for O on Ge (5−, spin 1/2), −0.52 eV for Li on O (3−), −0.48 eV for the Ge vacancy (3−, spin 1/2), −0.30 eV for Li on F (3−, spin 1/2), −0.28 eV for F on Ge (4−, spin 1/2), −0.01 eV for Li on F (2−), 0.31 eV for O on Ge (4−), 0.09 eV for Ge on Ho (−), 0.37 eV for the Ho vacancy (2−, spin 1/2), 1.09 eV for O on Ho (3−), 1.28 eV for O on Li (3−), 1.99 eV for Ge on O (4−), 1.75 eV for Ge on F (3−), 1.37 eV for Ge on O (2−), 2.92 eV for F on Ge (3−), 1.10 eV for interstitial O (−, spin 1/2), 1.13 eV for Li on O (−), 3.47 eV for O on Ge (3−, spin 1/2), 2.96 eV for O on Li (2−, spin 1/2), 3.09 eV for Ge on F (2−, spin 1/2), 4.96 eV for Ho on O (3−), 2.00 eV for the F vacancy (−), 4.15 eV for O on Ho (2−, spin 1/2), 4.16 eV for F on Ho (2−), 4.28 eV for Ho on F (2−), 2.65 eV for Ge on O (−, spin 1/2), 5.61 eV for O on Ge (2−), 6.21 eV for F on Ge (2−, spin 1/2), 3.20 eV for O on Li (−), 3.63 eV for Ge on F (−), 3.99 eV for F on Li (−, spin 1/2), 4.47 eV for Ho on O (−), 4.84 eV for Ho on F (−, spin 1/2), 7.44 eV for O on Ho (−), 8.66 eV for O on Ge (−, spin 1/2), 8.92 eV for F on Ho (−, spin 1/2) and 9.91 eV for F on Ge (−, spin 1). Where a defect costs more at a greater charge, by these energies it never takes that charge with the Fermi level in the gap. For a lower form of Ho on O (3−) and a lower form of Ge on O (4−) there is only a rough estimate from PBEsol, by which each would pin the Fermi level later. Li on Ho (2−) has 4 O at 2.20 to 2.28 Å and 2 F at 2.21 to 2.36 Å, where Ho had 2 F at 2.22 Å and 6 O at 2.27 to 2.54 Å (of which 2 O are now 3.06 to 3.16 Å away).", "HSE06 often falls short in a gap this wide. DD-RSH-CAM, a hybrid whose exact exchange follows the crystal's screening in r²SCAN, puts the band edges 8.1 eV apart, by our DFT code and without spin–orbit coupling. In oxides that is often 0.5 eV or more too wide. With its edges in place of HSE06's, the same defects would give a p-type limit of 4.04 eV and an n-type limit of 2.35 eV. In our tests on four oxides and nitrides, published n-type limits lay within about 0.2 eV of DD-RSH-CAM's, and three p-type ones between the two hybrids'.", "F on Li (2+), F on Li (+), F on Ho (4+), F on Ho (3+), O on Li (3+), O on Li (2+), O on Ho (3+), O on Ge (2+), Li on F (4+) and Li on F (3+) are left out, since each doesn't hold that charge here, and takes electrons from the valence band or from distant atoms. F on Li (3−), Li on F (−), Li on O (2−), Ho on O (2−) and Ge on O (3−) are left out, since each doesn't hold that charge here, and gives electrons to the conduction band or to distant atoms. F on Ge (3+) and Ho on F (4−) are left out, since each gave no energy, so a limit may in truth lie deeper in the gap. Whether a defect holds a charge was tested only in PBEsol or r²SCAN, so a state that is left out might be held with the Fermi level between r²SCAN's band edge and HSE06's. One of the runs for each of F on Ho (2+), F on Ho (4+), F on Ge (+, spin 1), O on Ho (+), Ge on O (6+), F on Ho (2−), O on Li (−), O on Li (3−), O on Ho (−), O on Ho (3−) and O on Ge (3−, spin 1/2) gave no usable energy, so a cheaper form may have been missed. A hole or an electron in a wide orbital that is made of a band's own states is taken to move with that band's edge from r²SCAN to HSE06. The formation energies above include that change, which is 1.55 eV for F on Ho (2+) and 0.78 eV for F on Li (−, spin 1/2)."]}, "run_times": {"this_property": ["Our DFT code, r²SCAN single point (32 atoms, 24 k-points): 35 s on 4 vCPUs (Intel Xeon).", "Our DFT code, HSE06 single point (32 atoms, 24 k-points): 2.0 min on 16 vCPUs (AMD EPYC).", "Our DFT code, r²SCAN single point with band energies (32 atoms, 72 k-points, bands at 4 k-points): 17 s on 16 vCPUs (Intel Xeon).", "Our DFT code, r²SCAN DFPT Γ-point phonons, permittivity and Born charges with their ground state (32 atoms, 24 k-points, 24-point k-mesh for the field's response in a reduced basis): 26 min on 16 vCPUs (Intel Xeon).", "pydefect, finite-size charge corrections, 373 runs: 1 to 3 s each on 4 vCPUs, summing to 14 min.", "Our DFT code, r²SCAN DFPT permittivity and Born charges with their ground state (32 atoms, 24 k-points, 24-point k-mesh for the field's response in a reduced basis): 3.9 min on 16 vCPUs (AMD EPYC).", "Our DFT code, RPA@r²SCAN dielectric matrix at one q-point with its ground state (32 atoms, 3 k-points, 1,617 empty bands, 150 eV screening cutoff): 1.8 min on 16 vCPUs (Intel Xeon).", "Our DFT code, DD-RSH-CAM single point (32 atoms, 24 k-points): 2.7 min on 16 vCPUs (AMD EPYC).", "Its runs, timed or not, include those on the perfect crystal, and any on an element, but not those behind its hull of competing phases."]}}